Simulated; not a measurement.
{"formula": "C9H12ClN3O3Zn", "space_group": "P-1", "property": "Bader charges", "method": {"name": "r²SCAN+rVV10, with Bader's analysis of the density", "program": "our DFT code", "known_error": "In our tests on over 100 crystals, our DFT code's and VASP's mean charges of an element differed by 0.01 e in the median, and by about 0.3 e at most, in perchlorates, where our DFT code's match a calculation with all the electrons."}, "notes": ["Sites are numbered by element in the order of the structure's list, and are given only where an element's atoms differ by 0.05 e or more.", "A Bader charge is not an oxidation state: in a salt it's usually smaller, and in an alloy it also counts how the atoms share the space.", "Our own script averages the atoms' charges, and gives any maximum of the density on a bond between two like atoms of a non-metal or metalloid to those atoms.", "The remaining notes are on the crystal's structure and ground state.", "In a crystal of molecules, the gap in r²SCAN+rVV10 was typically 35 to 45% narrower than by G₀W₀ in our tests."], "structure": {"cell": {"a": 6.765, "b": 8.067, "c": 11.442, "alpha": 72.9, "beta": 79.5, "gamma": 77.1}, "sites": [["N", "2i", 0.0118, 0.1527, 0.3028], ["N", "2i", 0.0643, 0.0806, 0.1177], ["N", "2i", 0.0947, 0.164, 0.3994], ["H", "2i", 0.0889, 0.8983, 0.8861], ["H", "2i", 0.139, 0.7919, 0.7077], ["H", "2i", 0.1623, 0.0254, 0.0544], ["H", "2i", 0.1857, 0.715, 0.5336], ["H", "2i", 0.1768, 0.5118, 0.2001], ["H", "2i", 0.1789, 0.3937, 0.8555], ["H", "2i", 0.2604, 0.5899, 0.3748], ["H", "2i", 0.4077, 0.7337, 0.1179], ["H", "2i", 0.3723, 0.6333, 1.006], ["H", "2i", 0.4413, 0.218, 0.7382], ["H", "2i", 0.4416, 0.9521, 0.8854], ["H", "2i", 0.4005, 0.2833, 1.0094], ["Zn", "2i", 0.4071, 0.1015, 0.3773], ["C", "2i", 0.0247, 0.7631, 0.5205], ["C", "2i", 0.0398, 0.2655, 0.5835], ["C", "2i", 0.0607, 0.5906, 0.2498], ["C", "2i", 0.1075, 0.6353, 0.3478], ["C", "2i", 0.1379, 0.3559, 0.781], ["C", "2i", 0.1413, 0.0861, 0.2152], ["C", "2i", 0.2412, 0.2063, 0.6179], ["C", "2i", 0.2861, 0.257, 0.7158], ["C", "2i", 0.4351, 0.7382, 0.0202], ["O", "2i", 0.3285, 0.0346, 0.2279], ["O", "2i", 0.3388, 0.9063, 0.9512], ["O", "2i", 0.3836, 0.1065, 0.5591], ["Cl", "2i", 0.4425, 0.6672, 0.7319]], "relaxed_in": "r²SCAN+rVV10", "starting_structure": "a measured one from the Crystallography Open Database"}, "values": {"mean_charges_e": {"N": -1.03, "H": 0.21, "Zn": 1.33, "C": 0.4, "O": -1.24, "Cl": -0.69}, "charges_of_unlike_sites_e": {"N1": -0.89, "N2": -1.34, "N3": -0.87, "H1": 0.5, "H2": 0.5, "H3": 0.52, "H4": 0.09, "H5": 0.06, "H6": 0.05, "H7": 0.06, "H8": 0.04, "H9": 0.03, "H10": 0.07, "H11": 0.63, "H12": 0.02, "C1": 0.63, "C2": 0.0, "C3": -0.02, "C4": -0.05, "C5": -0.04, "C6": 2.02, "C7": 0.65, "C8": -0.04, "C9": 0.48, "O1": -1.27, "O2": -1.19, "O3": -1.27}, "mean_basin_volumes_Å3": {"N": 14.0, "H": 5.2, "Zn": 10.6, "C": 9.5, "O": 15.0, "Cl": 32.3}}, "ground_state": {"method": "r²SCAN+rVV10", "program": "our DFT code", "energy_above_hull_meV_per_atom": 196, "magnetic_order": "none"}, "notes_on_the_results": {"notes": ["The basins leave out 4% of the cell, where the density is under 0.001 electrons per bohr³.", "The remaining notes are on the crystal's structure and ground state.", "Its volume ends 9% smaller than in the measured structure from which it began. The calculation leaves out thermal and zero-point expansion."]}, "run_times": {"this_property": ["Our DFT code, r²SCAN+rVV10 single point with Bader charges (58 atoms, 72 k-points): 41 s on 16 vCPUs (AMD EPYC)."]}}